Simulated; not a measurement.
{"fragment": "CH2CHCH", "formula": "C3H4", "face": "Ir(211)", "about": "Part of a network of reactions for the thermal atomic layer deposition of Ir on itself. The slab was cut from the crystal at rev-vdW-DF2's lattice (a = 3.859 Å), and is 8.5 Å thick, with its lowest 50% of atoms held. It has (111) terraces three atoms wide, between (100) steps. In rev-vdW-DF2's tests of this slab with Cl, CO and an adatom, a finer k-mesh than the energies' moved an energy of adsorption by up to 0.008 eV (0.4%), a wider cell (where the site was the same) by 0.009 eV (0.5%), and more held layers by 0.02 eV (1.2%), where the percentages are of those energies' mean size.", "method": "Plane-wave PAW DFT. rev-vdW-DF2 made the structures and vibrations, from starts that learned potentials proposed, and r²SCAN+rVV10, optB88-vdW and RPBE are single points on those structures. optB88-vdW is close kin to rev-vdW-DF2, so their agreement shows little, and RPBE has no dispersion, so it binds large fragments too weakly. A star marks what is adsorbed. Each fragment is alone in its cell on a clean face, where a film that grows is crowded and rough. Energies are electronic, with no zero-point energy unless they say so. The slab is Ir72, with its lowest 36 atoms held, in a cell of 1.09 nm² by 25 Å, with a dipole correction. Its k-mesh is 2×2 shifted for structures and 3×3 shifted for energies, which are extrapolated from a Gaussian smearing of 0.2 eV. Each energy had a search for lower electronic states. rev-vdW-DF2's also tested for a magnet, and the other methods have spin only where it found one. Free molecules and solids were relaxed in rev-vdW-DF2 too, in cells and meshes of their own, and each method has one cutoff for them and the slab. Atoms count as bonded within 1.22 times the sum of their covalent radii plus 0.1 Å, and hollows of different stacking aren't told apart. Wavenumbers are with the slab held still, so by the reduced mass the stretch of a bond to one of its atoms is too low, by up to about half where that atom is much the lighter.", "search": "The learned potential PET-MAD relaxed 112 starts, which were made by docking it at random sites. It then tried 64 changes to the lowest. Another learned potential relaxed 144 more starts. DFT relaxed 3 of the proposed structures.", "known_errors": ["Against 9 binding energies of H, O and small molecules on Ru, Rh and Ir, derived from measurements, the mean absolute error was 0.33 eV (29% of the mean size) in rev-vdW-DF2, 0.49 (43%) in r²SCAN+rVV10, 0.33 (29%) in optB88-vdW and 0.29 (25%) in RPBE. In rev-vdW-DF2, all of them were too strong. RPBE's error is mostly that of NH₃ and two alkanes, which it binds too weakly or not at all. In rev-vdW-DF2, 7 differences between them of over 0.2 eV (0.61 on average) were 25% off, and 100% had the right sign. So rev-vdW-DF2 missed our pass mark (0.2 eV and 25%, with differences under 50% off and 85% right in sign). Trends between faces are barely tested. No measured case had a halogen, a precursor or a large ligand, or was on Mo or a compound.", "A random 75 early fragments were searched again, about three times as hard and from another seed. In rev-vdW-DF2 that found a state over 0.1 eV lower (3% of a mean formation energy) in 6 of them, by at most 0.8 eV. The larger ones among them had had about 50 to 65 starts on PET-MAD, where later ones have 112."], "first_starts_that_became_something_else_on_PET-MAD": {"CH2CHC* + H*": 2, "CH2CCH* + H*": 1}, "formation_energy_eV": {"reaction": "3 CH4(g) → CH2CHCH* + 4 H2(g)", "rev-vdW-DF2": 1.47, "r²SCAN+rVV10": 1.6, "optB88-vdW": 1.52, "RPBE": 2.57, "range": "1.10 eV, 61% of their mean size (0.13 eV without RPBE)", "signs": "agree"}, "in_rev-vdW-DF2": {"bonded": "C to 2 Ir; C to 1 Ir (×2)", "bonds_to_the_slab_Å": {"C1–Ir(s)": [2.01, 2.18], "C3–Ir(s)": [2.22], "C5–Ir(s)": [2.13]}, "own_bonds_Å": {"C1–H2": 1.1, "C1–C3": 1.43, "C3–H4": 1.1, "C3–C5": 1.49, "C5–H6": 1.1, "C5–H7": 1.1}, "bader_charge_e": -0.27, "bader_charges_e": {"C1": -0.27, "H2": 0.07, "C3": -0.07, "H4": 0.05, "C5": -0.1, "H6": 0.03, "H7": 0.04}, "work_function_eV": {"clean": 5.53, "with_it": 5.11}, "d_band_centre_of_the_bonded_atoms_when_clean_eV": -2.03, "largest_move_of_a_slab_atom_Å": 0.11, "wavenumbers_cm-1": "161 175 295 396 436 519 597 716 762 865 910 1026 1030 1112 1203 1338 1390 2939 2995 3015 3021", "poses_and_their_eV_above_it_on_the_structures_mesh": [["C to 2 Ir; C to 1 Ir (×2)", 0.0], ["C to 2 Ir; C to 1 Ir (×2)", 0.12], ["C to 1 Ir (×2)", 0.69]], "structure_Å": "C1 0.00 0.00 1.63; H2 0.53 0.74 2.25; C3 -1.34 -0.38 1.93; H4 -1.87 0.12 2.75; C5 -1.86 -1.71 1.48; H6 -2.92 -1.86 1.72; H7 -1.25 -2.55 1.85; Ir(s) 0.93 -0.88 0.08; Ir(s) -1.28 0.84 0.08; Ir(s) -1.59 -1.73 -0.64"}, "run_times": ["a search for a fragment's poses with the learned potential PET-MAD (79 atoms): 457 s on 16 vCPUs (AMD EPYC).", "relaxations with a learned potential, and not DFT (79 atoms): 18 s on one shared H100.", "rev-vdW-DF2 relaxation of a slab, 4 runs (72 to 79 atoms): 37 to 171 s each on 16 vCPUs (AMD EPYC).", "rev-vdW-DF2 single point on a slab, with a search for lower electronic states, 3 runs (72 to 79 atoms): 23 to 314 s each on 16 vCPUs (AMD EPYC).", "r²SCAN+rVV10 single point on a slab, with a search for lower electronic states, 2 runs (72 to 79 atoms): 120 to 881 s each on 16 vCPUs (AMD EPYC, Intel Xeon).", "optB88-vdW single point on a slab, with a search for lower electronic states, 2 runs (72 to 79 atoms): 48 to 83 s each on 16 vCPUs (AMD EPYC, Intel Xeon).", "RPBE single point on a slab, with a search for lower electronic states, 2 runs (72 to 79 atoms): 37 to 158 s each on 16 vCPUs (AMD EPYC, Intel Xeon).", "rev-vdW-DF2 force constants of an adsorbate by finite differences in the DFT code, 2 runs (79 atoms): 303 to 619 s each on 16 vCPUs (AMD EPYC, Intel Xeon)."]}